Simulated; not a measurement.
{"formula": "InHf2Te4", "space_group": "P2/m", "property": "electric field gradients and quadrupole couplings", "method": {"name": "r²SCAN+rVV10", "program": "dft", "known_error": "In our tests on 74 crystals, 83 quadrupole couplings of various elements lay typically 10% from the measured ones, and within 25% four times in five, though small ones can be far off."}, "notes": ["The gradients are for atoms at rest. Vzz is the tensor's principal value of largest size. A coupling is the size of eQVzz/h, for the isotope's tabulated quadrupole moment Q (Stone, IAEA, INDC(NDS)-0833, 2021). A site's number counts its element's sites in the structure's order.", "Spin–orbit coupling is left out, which can move the gradients at and beside In, Hf and Te. In our tests it moved some heavy elements' by next to nothing, and Bi's in Bi₂Se₃ by over half."], "caution": "Some of these results are doubtful; see the notes after them.", "structure": {"cell": {"a": 6.898, "b": 3.988, "c": 8.4, "beta": 105.51}, "sites": [["In", "1a", 0, 0, 0], ["Hf", "1f", 0, 0.5, 0.5], ["Hf", "1g", 0.5, 0, 0.5], ["Te", "2m", 0.2398, 0, 0.7167], ["Te", "2n", 0.2649, 0.5, 0.2831]], "relaxed_in": "r²SCAN+rVV10", "starting_structure": "a calculated one from the Alexandria database"}, "values": {"sites": {"In": {"Vzz_1e21_V_per_m2": -3.0, "asymmetry": 0.24, "Vzz_axis": "along c", "isotope": "115In", "quadrupole_coupling_size_MHz": 56.0, "highest_NQR_line_MHz": 9.29}, "Hf1": {"Vzz_1e21_V_per_m2": -10.9, "asymmetry": 0.04, "isotope": "177Hf", "quadrupole_coupling_size_MHz": 892, "highest_NQR_line_MHz": 191}, "Hf2": {"Vzz_1e21_V_per_m2": -9.66, "asymmetry": 0.07, "isotope": "177Hf", "quadrupole_coupling_size_MHz": 787, "highest_NQR_line_MHz": 169}, "Te1": {"Vzz_1e21_V_per_m2": 6.84, "asymmetry": 0.25}, "Te2": {"Vzz_1e21_V_per_m2": 7.51, "asymmetry": 0.99}}}, "ground_state": {"method": "r²SCAN+rVV10", "program": "dft", "energy_above_hull_meV_per_atom": 76, "magnetic_order": "none"}, "notes_on_the_results": {"notes": ["By Löwdin's projections, In's p orbital along the axis of Vzz holds 0.43 electrons, and the two across it 0.37 each on average. These counts move charge from anions to cations, so they compare only between sites with like neighbours, and to about 0.03 electron. In our tests an imbalance of under 0.2 electron followed the gradient poorly.", "At Hf1, Hf2, Te1 and Te2, a coarser mesh of k-points may change the gradient by up to a quarter, or by 0.04 × 10²¹ V/m² where it is small.", "Where the asymmetry is near 1, Vzz's sign and axis say little."]}, "run_times": {"this_property": ["r²SCAN+rVV10 single point with electric field gradients, 2 runs (7 atoms): 23 s (864 k-points) and 37 s (1,764 k-points) on 16 vCPUs (AMD EPYC).", "r²SCAN+rVV10 single point (7 atoms, 378 k-points): 19 s on 16 vCPUs (AMD EPYC).", "Together these used 21 vCPU-minutes."]}}